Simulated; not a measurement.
{"formula": "K2PbZr3O8", "space_group": "R3m", "property": "refractive index and optical absorption", "method": {"name": "r²SCAN by independent particles, moved to HSE06's gap, without excitons, local fields, phonons or spin–orbit coupling", "program": "dft", "known_error": "In our tests on 54 crystals with direct gaps over 1.2 eV, it missed the refractive index measured below the gap by 3% on average, while Abbe numbers were about a quarter too high, and absorption near the edge was often only half the measured."}, "notes": ["If p, d or f levels of Pb form a band edge, spin–orbit coupling mixes them, which can brighten a weak or forbidden transition, though not one that parity forbids.", "Coordinates of k are in the reciprocal axes of the conventional cell.", "The remaining notes are on the crystal's structure and ground state.", "The gap in r²SCAN is typically 20 to 30% too narrow, by our tests.", "With spin–orbit coupling a gap in r²SCAN is usually too narrow, so it needn't be nearer the real one than the gap without."], "caution": "Some of these results are doubtful; see the notes after them.", "structure": {"cell": {"a": 6.504, "c": 19.363}, "sites": [["K", "3a", 0, 0, 0], ["K", "3a", 0, 0, 0.3682], ["Pb", "3a", 0, 0, 0.6096], ["Zr", "9b", 0.1693, 0.8307, 0.8309], ["O", "3a", 0, 0, 0.2239], ["O", "3a", 0, 0, 0.7814], ["O", "9b", 0.147, 0.853, 0.1111], ["O", "9b", 0.1775, 0.8225, 0.5573]], "relaxed_in": "r²SCAN", "starting_structure": "a calculated one from the Alexandria database"}, "values": {"refractive_index_at_long_wavelengths": 1.92, "electronic_permittivity": 3.7, "refractive_index_at_589_nm": 1.97, "refractive_index_at_589_nm_by_polarisation": {"across c": 2.02, "along c": 1.87}, "birefringence_at_long_wavelengths": 0.135, "birefringence_at_589_nm": 0.147, "abbe_number": 29, "onset_of_direct_absorption_at_1_per_μm_eV": 5.11, "onset_above_band_gap_eV": 0.33, "onset_of_direct_absorption_at_10_per_μm_eV": 5.24, "direct_absorption_at_589_nm_per_μm": 0, "efficiency_of_an_ideal_solar_cell_0.5_μm_thick_by_direct_absorption_percent": 0.0}, "ground_state": {"method": "r²SCAN", "program": "dft", "energy_above_hull_meV_per_atom": 69, "magnetic_order": "none"}, "notes_on_the_results": {"notes": ["Every transition is moved up by 0.84 eV, which makes the least direct gap 5.00 eV, as in HSE06. The band gap in HSE06 is 4.77 eV, and without phonons nothing is absorbed between the two.", "The transition across r²SCAN's least direct gap, at the zone-boundary point k = (0, 0, 1.5), is weak: its Kane energy 2|p|²/m is 0.09 eV, as a mean over polarisations (0.14 across c and 0.00 along c). That is summed over the 2 transitions within about 0.03 eV of the lowest. The first transition at that point whose mean Kane energy is 1 eV or more lies 0.12 eV higher.", "The polarisations' onsets lie close together: their spread, from where one reaches 1 per μm to where all do, is 0.03 eV.", "Up to 12 eV, the mean ε₂, smoothed by 0.1 eV, has peaks of 5.9 at 6.5 eV, 6.5 at 7.1 eV and 3.7 at 8.7 eV.", "Spin–orbit coupling, which is left out, narrows the least direct gap by 0.31 eV, and may move the onsets by as much.", "The onsets share the error of HSE06's gap. In our tests on crystals other than halides to which it gave 4 to 6 eV, HSE06 missed 14 measured band gaps by 0.4 eV on average, nearly always too narrow, and 28 edges of absorption by as much, either way."]}, "run_times": {"this_property": ["HSE06 single point with band energies (14 atoms, 25 k-points, bands at 4 k-points): 28 s on 16 vCPUs (Intel Xeon).", "r²SCAN single point with independent-particle optics (14 atoms, 108 k-points, 122 bands, k·p interpolation between the k-points): 45 s on 4 vCPUs (Intel Xeon).", "r²SCAN single point with independent-particle optics (14 atoms, 108 k-points, 1 k-point for the optics, 42 empty bands): 20 s on 4 vCPUs (Intel Xeon).", "Together these used 12 vCPU-minutes."]}}